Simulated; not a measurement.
{"formula": "CoFeAm2O6", "space_group": "P2_1/c", "property": "relaxed structure and formation energy", "method": {"name": "r²SCAN+U (U = 2.3 eV on Co and 2.5 eV on Fe)", "program": "dft", "known_error": "On oxides and halides with a U in our tests, it missed measured formation enthalpies by 0.03 eV per atom and volumes by 1% on average."}, "notes": ["DFT took every step of the relaxation. No distortion of lower symmetry was looked for, except any that an order of spins or orbitals brings, so the crystal may be unstable against one.", "The values with spin–orbit coupling rest on a further run, with no atom moved and the spins started along c. All the others leave it out. With Pa to Cm we haven't tested the coupling's effect on the formation energy against measurement, and it can differ much between functionals and between programs.", "The hull is built from a list of measured and predicted phases of these elements, in the same method. Most of those were relaxed by a learned potential and then loosely by DFT, which in a few left the potential's cell as it was.", "The energies of the metals with a U, and of O₂, F₂ and Cl₂, each have a shift that is fitted to measured formation enthalpies.", "The density takes Am's mass number as 243.", "A label such as O1 counts that element's sites, in the structure's order.", "Our list of phases has no other structure of this formula, so none was compared.", "Nearly all the compounds of Am from which the hull is built are copies of like elements' compounds, so a missing competing phase is likelier than usual.", "A partly filled 5f shell has several states in r²SCAN, and a calculation can end in one that is up to 0.1 eV per atom above the lowest, with another gap and another ranking of the magnetic orders. In our tests against measurement, r²SCAN bound trivalent americium too weakly, by about 0.8 eV for each Am atom, and tetravalent by 0.4. So it can make americium divalent where it really isn't.", "The moments on americium are the spins alone, without the orbital moment. In trivalent americium, the usual kind, the orbital moment cancels the spin, so americium may really have no moment.", "Americium has no stable isotope, so this crystal is radioactive.", "Its two gaps alone don't show whether spin–orbit coupling has inverted the bands.", "With spin–orbit coupling a gap in r²SCAN+U is usually too narrow, unless the bands are inverted, so it needn't be nearer the real one than the gap without.", "r²SCAN+U can choose the wrong magnetic order, or give one to a crystal that really has none."], "caution": "Some of these results are doubtful; see the notes after them.", "values": {"formation_energy_eV_per_atom": -2.415, "energy_above_hull_meV_per_atom": 82, "band_gap_eV": 0.26, "gap_is_direct": false, "least_direct_gap_eV": 0.44, "density_g_per_cm3": 10.29, "volume_Å3_per_atom": 11.24, "magnetic_order": "ferrimagnetic", "kind_of_order_is_decided_in_this_method": true, "net_moment_μB_per_formula_unit": 7.0, "formation_energy_with_spin_orbit_eV_per_atom": -2.439, "band_gap_with_spin_orbit_eV": 0.15, "dimensions_of_bonding": 3, "is_polar": false, "nearest_neighbours_Å": {"Co–O": 1.93, "Fe–O": 1.99, "Am–O": 2.34}, "neighbours": {"Co": "6 O (4 at 1.93 and 2 at 1.94 Å) [CoO₆ octahedron]", "Fe": "6 O (2 at 1.99 and 4 at 2.01 Å) [FeO₆ octahedron]", "Am": "10 O at 2.34 to 3.06 Å [2 more O at 3.31 to 3.32 Å]", "O1": "1 Co at 1.94 Å, 1 Fe at 2.01 Å (Co–O–Fe 151°) and 3 Am (1 at 2.35, 1 at 2.55 and 1 at 2.75 Å)", "O2": "1 Co at 1.93 Å, 1 Fe at 2.01 Å (Co–O–Fe 151°) and 3 Am (1 at 2.34, 1 at 2.59 and 1 at 2.72 Å)", "O3": "1 Co at 1.93 Å, 1 Fe at 1.99 Å (Co–O–Fe 158°) and 4 Am (2 at 2.35 to 2.46 and 2 at 3.03 to 3.06 Å)"}, "shortest_distances_of_other_pairs_Å": {"Co–Am": 3.16, "Fe–Am": 3.16, "Am–Am": 3.8, "Co–Fe": 3.82}, "lowest_mixture_of_other_formulas": [{"formula": "Am11O20", "space_group": "P-1", "share_of_atoms": 0.443, "formation_energy_eV_per_atom": -3.272, "structure_is_by_analogy": true}, {"formula": "Fe5Am3O12", "space_group": "Ia-3d", "share_of_atoms": 0.286, "formation_energy_eV_per_atom": -2.369, "structure_is_by_analogy": true}, {"formula": "CoO", "space_group": "P6_3mc", "share_of_atoms": 0.171, "formation_energy_eV_per_atom": -1.233, "structure_is_from": "the Materials Project"}, {"formula": "CoFe2O4", "space_group": "Imma", "share_of_atoms": 0.1, "formation_energy_eV_per_atom": -1.6, "structure_is_from": "the Materials Project"}], "energy_above_that_mixture_meV_per_atom": 82}, "structure": {"cell": {"a": 5.376, "b": 5.437, "c": 9.387, "beta": 124.95}, "sites": [["Co", "2a", 0, 0, 0], ["Fe", "2d", 0.5, 0, 0.5], ["Am", "4e", 0.2463, 0.0392, 0.7493], ["O", "4e", 0.1581, 0.2001, 0.4682], ["O", "4e", 0.2647, 0.6909, 0.4654], ["O", "4e", 0.3147, 0.0143, 0.2455]], "relaxed_in": "r²SCAN+U (U = 2.3 eV on Co and 2.5 eV on Fe)", "before_relaxation": {"source": "a guess, made by putting other elements into another crystal's structure, with its cell estimated from like compounds, by learned potentials and a fit to DFT's volumes", "space_group": "P2_1/c", "cell": {"a": 5.321, "b": 5.494, "c": 9.258, "beta": 124.94}, "sites": [["Co", "2a", 0, 0, 0], ["Fe", "2d", 0.5, 0, 0.5], ["Am", "4e", 0.2353, 0.0587, 0.7497], ["O", "4e", 0.1509, 0.209, 0.4526], ["O", "4e", 0.2455, 0.701, 0.4534], ["O", "4e", 0.3347, 0.0232, 0.2455]]}}, "notes_on_the_results": {"notes": ["Two compounds that might be among its lowest competing phases, Co₅Am₆O₁₅ (structure by analogy, space group R32, with 26 atoms in its primitive cell) and Co₃Am₄O₁₀ (structure by analogy, space group P2_1/c, with 68 atoms in its primitive cell), went uncalculated, so the energy above the hull may be too low.", "Through its 6 O, Co shares faces with 4 Am, edges with 4 Am, and corners with 6 Fe. Through its 6 O, Fe shares faces with 4 Am, edges with 4 Am, and corners with 6 Co. Through its 10 O, Am shares faces with 2 Co, 2 Fe and 2 Am, edges with 2 Co, 2 Fe and 4 Am, and corners with 8 Am.", "The formation energy is relative to Co's fitted energy, Fe's fitted energy, distorted double hcp Am (antiferromagnetic in r²SCAN, unlike the real metal) and O₂'s fitted energy.", "The CoO in the mixture lies 4 meV per atom below its usual form, which is in space group Fm-3m (COD 1533087).", "The relaxed crystal is itself among the listed phases, one built by analogy with a form of Sm₂CoFeO₆.", "Occupations of the d shells' natural orbitals, out of 1 for each spin, with U = 2.3 eV on Co and 2.5 eV on Fe: Co, majority 1.00, 0.99 × 2, 0.35, 0.34 and minority 0.99 × 3, 0.29 × 2; Fe, majority 1.00 × 3, 0.98 × 2 and minority 0.26, 0.25, 0.14, 0.13, 0.10.", "The electrons with a U may settle in several states, and this is the lowest that a search found in this cell.", "The band gap is indirect, from Γ to a point near k = (0.45, 0.4, −0.62). Both edges of the gap belong to the majority spin. The least direct gap within one spin lies at Γ. r²SCAN puts the filled 5f levels of americium too high and the empty ones too low, so the real gap may be much wider than r²SCAN's, as it was by 1.5 to 2 eV in our tests of three dioxides. Here k is in the reciprocal axes of the conventional cell."]}, "run_times": {"relaxation_and_ground_state": ["r²SCAN+U single point, 12 runs (20 atoms, spin-polarised): from 41 s (24 k-points, light settings) to 3.6 min (36 k-points) on 4 vCPUs (Intel Xeon), summing to 26 min.", "r²SCAN+U single point, 29 runs (spin-polarised): from 30 s (20 atoms, 60 k-points, light settings) to 4.8 min (20 atoms, 72 k-points, light settings) on 16 vCPUs (Intel Xeon), summing to 55 min.", "r²SCAN+U single point (40 atoms, 32 k-points, spin-polarised, light settings): 3.9 min on 32 vCPUs (Intel Xeon).", "r²SCAN+U search for the lowest filling of the orbitals, 3 runs (20 atoms, 12 k-points, spin-polarised, light settings): 39 s to 10 min each on 4 vCPUs (Intel Xeon), summing to 19 min.", "r²SCAN+U relaxation, 2 runs (20 atoms, 90 k-points, spin-polarised): 5.5 min (7 steps) and 6.7 min (8 steps) on 16 vCPUs (Intel Xeon).", "r²SCAN+U single point with band energies, 3 runs (20 atoms, spin-polarised): from 75 s (60 k-points, bands at 18 k-points) to 2.9 min (200 k-points, bands at 183 k-points) on 16 vCPUs (Intel Xeon), summing to 6.5 min.", "r²SCAN+U+SOC single point with band energies, 2 runs (20 atoms, 60 k-points): 9.0 min (bands at 18 k-points) and 23 min (with a search for the band edges over many further k-points) on 16 vCPUs (Intel Xeon).", "Together these used 33 vCPU-hours."]}}